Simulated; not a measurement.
{"formula": "Ba4TiSb4", "space_group": "P4_2/nmc", "property": "point defect", "of": {"defect": "interstitial H"}, "method": {"name": "r²SCAN+rVV10 supercell at one k-point, searched from several starting structures in PBEsol, corrected for its size, and set against HSE06's band edges", "program": "VASP 6.6.1, with our DFT code for the band edges and the permittivity, and pydefect 0.10.1 for the correction"}, "notes": ["Charges from +1 to −1 were calculated, in a supercell of 54 atoms whose images lie 10.0 Å apart. There, at one mean-value k-point, away from Γ, VASP relaxed ten defect structures with PBEsol, and then, with r²SCAN+rVV10, the best at each charge that the defect held. A relaxation stops, often at its first step in the second functional, once it is predicted to gain under 4 meV more in the first or 8 meV in the second, and that gain is counted. One that runs out of steps may have up to 50 meV left. The size correction (after Kumagai and Oba) uses a static permittivity of 16.5 to 17.0 by axis.", "H₂ is taken as no richer than at 1000 K and 1 bar, and all else is at 0 K.", "The remaining notes are on the crystal's structure and ground state.", "Without spin–orbit coupling, a narrow gap in r²SCAN+rVV10 of a compound of Sb, Te, Hg or Tl can be too wide as well as too narrow.", "With spin–orbit coupling a gap in r²SCAN+rVV10 is usually too narrow, so it needn't be nearer the real one than the gap without."], "caution": "Some of these results are doubtful; see the notes after them.", "values": {"host_band_gap_eV": 1.09, "stable_charges": [1, 0, -1], "transition_levels": [{"charges": "+1/0", "above_valence_band_eV": 0.69, "below_conduction_band_eV": 0.4}, {"charges": "0/-1", "above_valence_band_eV": 0.74, "below_conduction_band_eV": 0.34}], "formation_energy_with_fermi_level_at_valence_band_top_eV": {"+1": 0.64, "0": 1.32, "-1": 2.07}, "formation_energy_with_fermi_level_in_mid_gap_eV": 1.18, "growth_for_these_energies": {"favours_the_defect": "most", "chemical_potentials_from_elements_at_0_K_eV": {"H": -0.71}, "in_equilibrium_with": ["H₂ gas at 1000 K and 1 bar"]}, "unpaired_electrons": {"+1": 0, "0": 1, "-1": 0}, "capture_of_a_carrier": {"charge_before": 0, "captures": "hole", "zero_phonon_line_eV": 0.69, "relaxation_energy_eV": 0.22, "mean_phonon_energy_meV": 22, "huang_rhys_factor": 9.9, "classical_barrier_to_nonradiative_capture_eV": 0.25, "emission_peak_if_radiative_eV": 0.47, "emission_width_at_300_K_eV": 0.26}}, "structure": {"origin_choice": 2, "cell": {"a": 9.975, "c": 7.267}, "sites": [["Ba", "8g", 0.25, 0.0228, 0.5653], ["Ti", "2a", 0.75, 0.25, 0.75], ["Sb", "8g", 0.25, 0.5249, 0.0484]], "relaxed_in": "r²SCAN+rVV10", "starting_structure": "a calculated one from the Alexandria database"}, "ground_state": {"method": "r²SCAN+rVV10", "program": "our DFT code", "energy_above_hull_meV_per_atom": 17, "magnetic_order": "none"}, "notes_on_the_results": {"notes": ["Aligned by the mean electrostatic potential, HSE06's valence-band top lies 0.16 eV below r²SCAN+rVV10's, and its conduction-band bottom 0.13 eV above r²SCAN+rVV10's, whose gap is 0.79 eV with the supercell's settings. These values leave out spin–orbit coupling, which narrows the ground state's gap by 0.15 eV. Unless it is said below, a deep level stays put while those edges move, so its depth changes by that edge's shift.", "At a charge of +1, it has 1 Sb at 1.79 Å. At a charge of 0, with one unpaired electron and 78% of the atoms' spin on one Ti, it has 1 Sb at 1.79 Å. At a charge of −1, it has 1 Ti at 1.74 Å.", "At a charge of 0 the defect can capture a hole from the valence-band top, which frees 0.69 eV. The atoms then move, by 3.3 amu^½ Å in mass-weighted distance, and give 0.22 eV to phonons, so the emission peaks at 0.47 eV. Of that relaxation, 0.04 eV is the correction for the cell's size, mostly for the ions' polarisation beyond it. The motion and its forces are only those within the cell. By the forces that set off that motion, the phonons' mean energy is 22 meV, and so the Huang–Rhys factor is 9.9. That makes the band 0.17 eV wide at half its height in the cold, and 0.26 eV at 300 K. The two states' parabolas cross 0.25 eV up, which is the classical barrier to capture without light. Any error in HSE06's gap passes into these energies. Stiff modes rule the phonons' mean energy, so the Huang–Rhys factor is a lower bound. In our tests in GaN, this method's emission peaks were 0.15 to 0.9 eV too low.", "The charge 0 is stable by only 0.03 eV, which is within this method's error, so it may not be stable at all. Only its likeliest places were calculated, so a lower one may have been missed. Only the nearest neighbours are listed, so longer bonds may be left out.", "The remaining notes are on the crystal's structure and ground state.", "Another structure of this formula, one built by analogy with a form of Ba₄TiAs₄, in space group P-43n, lies 17 meV per atom below the crystal."], "on_the_method": {"known_error": "This sort of defect wasn't checked systematically, but donors' levels deeper than 0.1 eV were 0.4 eV from measured ones on average, and anion vacancies' 0.6 eV; formation energies were 0.5 eV off for Schottky and Frenkel pairs, nearly all in halides, and a like calculation of neutral oxygen vacancies was 0.8 eV off."}}, "run_times": {"this_property": ["Our DFT code, r²SCAN single point, 2 runs (18 atoms): 16 s (16 k-points) and 27 s (54 k-points) on 4 vCPUs (AMD EPYC).", "Our DFT code, r²SCAN single point with band energies, 3 runs (18 atoms, 54 k-points): from 12 s (bands at 9 k-points) to 19 s (bands at 38 k-points) on 16 vCPUs (AMD EPYC), summing to 43 s.", "Our DFT code, HSE06 single point with band energies (18 atoms, 36 k-points, bands at 5 k-points): 5.9 min on 32 vCPUs (Intel Xeon).", "Our DFT code, r²SCAN single point with band energies (18 atoms, 36 k-points, bands at 4 k-points): 32 s on 4 vCPUs (Intel Xeon).", "Our DFT code, r²SCAN DFPT Γ-point phonons, permittivity and Born charges with their ground state (18 atoms, 54 k-points, further k-points of its own for the field's response): 1.8 min on 16 vCPUs (AMD EPYC).", "pydefect, finite-size charge corrections, 18 runs: 2 to 4 s each on 4 vCPUs, summing to 48 s.", "Its runs, timed or not, include those on the perfect crystal, and any on an element, but not those behind its hull of competing phases."]}}